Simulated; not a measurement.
{"formula": "Mg3WN4", "space_group": "Pmn2_1", "property": "point defect", "of": {"defect": "interstitial W"}, "method": {"name": "HSE06 supercell at one k-point, with the atoms held where r²SCAN left them after a search in PBEsol, and corrected for its size", "program": "VASP 6.6.1, with our DFT code for the band gap and the permittivities, and pydefect 0.10.1 for the correction", "known_error": "This sort of defect wasn't checked systematically, but donors' levels deeper than 0.1 eV were 0.3 eV from measured ones on average, and anion vacancies' 0.5 eV."}, "notes": ["Charges from +6 to −4 were calculated, in a supercell of 64 atoms whose images lie 10.3 Å apart. There, at one mean-value k-point, away from Γ, VASP relaxed 37 defect structures with PBEsol, and then, with r²SCAN, the best at each charge that the defect held. A relaxation stops, often at its first step in the second functional, once it is predicted to gain under 4 meV more in the first or 8 meV in the second, and that gain is counted. One that runs out of steps may have up to 50 meV left. The size correction (after Kumagai and Oba) uses a static permittivity of 8.0 to 9.9 by axis.", "Each charge's spin was chosen at a k-point that splits degenerate levels, and in PBEsol unless another came close there, so a higher one may be the true one. Only its likeliest places were calculated, so a lower one may have been missed. Only the nearest neighbours are listed, so longer bonds may be left out.", "The remaining notes are on the crystal's structure and ground state.", "The gap in r²SCAN is typically 20 to 30% too narrow, by our tests."], "caution": "Some of these results are doubtful; see the notes after them.", "values": {"host_band_gap_eV": 4.83, "stable_charges": [5, 4, 3, 2, 1, 0, -1], "transition_levels": [{"charges": "+5/+4", "above_valence_band_eV": 0.44, "below_conduction_band_eV": 4.39}, {"charges": "+4/+3", "above_valence_band_eV": 0.69, "below_conduction_band_eV": 4.13}, {"charges": "+3/+2", "above_valence_band_eV": 2.1, "below_conduction_band_eV": 2.73}, {"charges": "+2/+1", "above_valence_band_eV": 2.72, "below_conduction_band_eV": 2.11}, {"charges": "+1/0", "above_valence_band_eV": 3.38, "below_conduction_band_eV": 1.44}, {"charges": "0/-1", "above_valence_band_eV": 3.5, "below_conduction_band_eV": 1.33}]}, "structure": {"cell": {"a": 6.734, "b": 5.821, "c": 5.243}, "sites": [["Mg", "2a", 0, 0.1622, 0], ["Mg", "4b", 0.2477, 0.3312, 0.4994], ["W", "2a", 0, 0.8295, 0.4911], ["N", "2a", 0, 0.1361, 0.5978], ["N", "2a", 0, 0.8271, 0.1378], ["N", "4b", 0.2308, 0.6772, 0.5986]], "relaxed_in": "r²SCAN", "starting_structure": "a calculated one from the Open Quantum Materials Database"}, "ground_state": {"method": "r²SCAN", "program": "our DFT code", "energy_above_hull_meV_per_atom": 0, "magnetic_order": "none"}, "notes_on_the_results": {"notes": ["VASP then ran HSE06 on ten of the defect's structures and on the perfect cell, with the atoms held. Those are the states that were stable in r²SCAN or might become so, with any other spin that lay lowest in PBEsol but that neither of the two could hold, and the hybrid hasn't tested any other charge. The valence-band top is the perfect cell's highest level, moved by r²SCAN's step from its k-point to the true top, and the gap of 4.8 eV is HSE06's by our DFT code. These values leave out spin–orbit coupling, which narrows the ground state's gap by 0.06 eV.", "As the Fermi level rises through the gap, the defect's charge goes from +5 to +4, then +3, then +2, then +1, then 0, then −1. (+5/+4) lies 0.44 eV above the valence-band top and 4.39 eV below the conduction-band bottom. (+4/+3) lies 0.69 eV above the valence-band top and 4.13 eV below the conduction-band bottom. (+3/+2) lies 2.10 eV above the valence-band top and 2.73 eV below the conduction-band bottom. (+2/+1) lies 2.72 eV above the valence-band top and 2.11 eV below the conduction-band bottom. (+1/0) lies 3.38 eV above the valence-band top and 1.44 eV below the conduction-band bottom. (0/−1) lies 3.50 eV above the valence-band top and 1.33 eV below the conduction-band bottom.", "Counting from the valence-band top, the study from r²SCAN's energies, in the same gap, has (+5/+4) at 0.53 eV; (+4/+3) at 0.80 eV; (+3/+2) at 2.15 eV; (+2/+1) at 2.68 eV; (+1/0) at 3.34 eV; (0/−1) at 3.66 eV.", "At a charge of +4, it has 4 N at 1.88 to 2.05 Å, and 3 Mg atoms have moved 0.7 to 0.9 Å away from it. At a charge of +3, with one unpaired electron and 68% of the atoms' spin on one W, it has 3 N at 1.78 to 2.10 Å, and one W atom has moved 1.1 Å away from it. At a charge of +5, with one unpaired electron and 65% of the atoms' spin on one W, it has 4 N at 1.89 to 2.06 Å, and 2 Mg atoms have moved 0.9 Å away from it. At a charge of +2, with two unpaired electrons and 79% of the atoms' spin on one W, it has 6 N at 2.15 to 2.40 Å, 1 W at 2.46 Å and 2 Mg at 2.54 Å. At a charge of +1, with one unpaired electron and 73% of the atoms' spin on one W, it has 6 N at 2.17 to 2.42 Å, 1 W at 2.47 Å and 3 Mg at 2.51 to 2.63 Å.", "Where W has a partly filled d or f shell, its levels are less sure, since its structures and spins come from semilocal functionals, and a hybrid too can misplace such a shell. At a charge of +5 the correction for the cell's size is 6.2 eV. It takes the charge as a point, and hasn't been tested here at so high a charge, so what rests on that state is less sure than usual.", "The charge 0 is stable by only 0.06 eV, which is within this method's error, so it may not be stable at all. HSE06 often makes so wide a gap too narrow, by a few tenths of an eV or, in the widest, by over 2 eV, so levels may lie further from one edge or both than is given, and one just inside the true gap may be missed."]}, "run_times": {"this_property": ["Our DFT code, r²SCAN single point (16 atoms, 48 k-points): 9 s on 4 vCPUs (Intel Xeon 6975P-C).", "Our DFT code, HSE06 single point with band energies (16 atoms, 36 k-points, bands at 8 k-points): 68 s on 16 vCPUs (AMD EPYC).", "Our DFT code, r²SCAN single point with band energies (16 atoms, 108 k-points, bands at 4 k-points): 16 s on 4 vCPUs (Intel Xeon 6975P-C).", "Our DFT code, r²SCAN DFPT Γ-point phonons, permittivity and Born charges with their ground state (16 atoms, 48 k-points, further k-points of its own for the field's response): 95 s on 4 vCPUs (Intel Xeon Platinum 8488C).", "pydefect, finite-size charge corrections, 57 runs: 2 to 4 s each on 4 vCPUs, summing to 2.5 min.", "Its runs, timed or not, include those on the perfect crystal, and the semilocal search for the defect's structures."]}}